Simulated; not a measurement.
{"formula": "YCu2Sb2O4S2", "space_group": "I4/mmm", "property": "optical response and colour of a metal", "method": {"name": "r²SCAN+rVV10", "program": "dft", "known_error": "In our tests on 21 metals, its reflectance near 633 nm missed the measured one by 4 percentage points in the median, but by 19 to 28 in copper, TiN and AuAl₂, and in an earlier test by 38 in VN."}, "notes": ["The spectrum is that of independent particles, without local fields or spin–orbit coupling. The free electrons' damping isn't calculated, but taken as 0.1 eV. The transitions between bands are smeared by 0.1 eV, and their lifetimes, which would smooth peaks and dips, are left out.", "A reflectance is a flat surface's at normal incidence, and the colour is that of its mirror reflection in daylight. They and ε are means over polarisations. The film is free-standing and has that mean ε, and the sunlight is AM1.5G. The sphere is far smaller than the wavelength, and a value for a range is a mean over photon energy. The dip is the lowest clear local minimum from 390 to 750 nm, and its place is only rough.", "Local fields would change ε most for light polarised perpendicular to its layers.", "The lowest plasmon is taken as the first energy at which ε₁ rises through zero with an ε₂ under 2, or under 5 if that zero is sharp. The strongest peak of energy loss can lie far higher."], "structure": {"cell": {"a": 3.743, "c": 23.435}, "sites": [["Y", "2a", 0, 0, 0], ["Cu", "4d", 0, 0.5, 0.25], ["Sb", "4e", 0, 0, 0.3952], ["O", "8g", 0, 0.5, 0.0599], ["S", "4e", 0, 0, 0.1909]], "relaxed_in": "r²SCAN+rVV10", "starting_structure": "a calculated one from the Alexandria database"}, "values": {"unscreened_plasma_energy_of_free_electrons_eV": 1.83, "least_unscreened_plasma_energy_over_polarisations_eV": 0.51, "polarisation_of_plasmon_and_onset": "across c", "lowest_plasmon_eV": 1.04, "interband_onset_eV": null, "width_of_clear_window_above_plasmon_eV": 0.78, "reflectance_percent": {"450 nm": 23, "550 nm": 27, "633 nm": 25, "650 nm": 25}, "permittivity_at_633_nm": {"ε1": 7.7, "ε2": 2.6}, "dip_in_reflectance": {"wavelength_nm": 470, "reflectance_percent": 21}, "interband_ε2": {"0.5 eV": 8.3, "0.75 eV": 1.1, "1 eV": 0.32, "1.25 eV": 0.63, "1.5 eV": 0.83, "2 eV": 2.7, "3 eV": 3.7, "5 eV": 5.8}, "colour_CIELAB": {"L*": 58, "a*": -3, "b*": 5, "C*": 6}, "sunlight_absorbed_by_an_opaque_piece_percent": 72, "daylight_through_a_10_nm_film_percent": 62, "width_of_hyperbolic_range_eV": 0.63, "absorption_of_a_small_sphere_in_water_um2_per_um3": {"400 to 700 nm": 7.2, "700 to 1350 nm": 3.0}, "mean_interband_ε2_from_800_to_2500_nm": 1.3}, "ground_state": {"method": "r²SCAN+rVV10", "program": "dft", "energy_above_hull_meV_per_atom": 31, "magnetic_order": "none"}, "notes_on_the_results": {"notes": ["The free electrons' plasma energy is 1.83 eV (2.2 across c and 0.5 along c). The plasmon is given for light polarised across c, where the crystal conducts best. With the transitions between bands, the lowest plasmon lies at 1.04 eV, where that polarisation's ε₁ rises through zero and ε₂, with the free electrons' part, is 0.45. By axis, the lowest plasmons are: 1.04 eV across c and none under 8 eV (a zero at 0.12 eV is too damped) along c.", "Up to 8 eV, the mean ε₂ of the transitions between bands has local peaks of 5.1 at 2.3 eV, 7.7 at 4.1 eV and 7.8 at 6.4 eV. For light polarised across c, the ε₂ of the transitions between bands is already over 1 at 0.3 eV, the lowest energy that is looked at, so no onset is given. But it falls under 1 higher up. Counting only energies below 5 eV, it stays there longest from 0.76 eV, and that stretch ends at 1.81 eV. It stays under 1 from the plasmon up to 1.81 eV, which is a clear window of 0.78 eV.", "At 633 nm, depending on the polarisation, it reflects 25% across c and 23% along c, a contrast of 2 points.", "Between 0.5 and 5 eV, a small sphere of it in water absorbs with its most prominent peak at 0.89 eV, where its cross-section for each volume is 74 μm² per μm³ and ε is −3.6 + 0.87i for the polarisation that absorbs most. The sphere's plasmon needs ε₁ near −3.5 and a small ε₂.", "From 0.38 eV to 1.01 eV the crystal is hyperbolic: ε₁ is negative for one polarisation and positive for another, and in both larger in size than ε₂. The loss matters least at 0.84 eV, where ε is −5.2 + 1.2i across c and 7.9 + 0.88i along c. Its lower end is set by the negative ε₁, and just beyond it ε is −48 + 50i across c. Its upper end is set by the negative ε₁, and just beyond it ε is −0.32 + 0.47i across c.", "The remaining notes are on the crystal's structure and ground state.", "The ground state's Fermi level lies about 0.3 eV below a gap of about 0.3 eV, with 1 hole between them for every 11 atoms."]}, "run_times": {"this_property": ["r²SCAN+rVV10 single point with independent-particle optics (11 atoms, 400 k-points, 100-point k-mesh for the optics, 114 bands, k·p interpolation between the k-points): 80 s on 4 vCPUs (Intel Xeon)."]}}